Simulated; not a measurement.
{"formula": "MoGa12Al6", "space_group": "R-3", "property": "optical response and colour of a metal", "method": {"name": "r²SCAN", "program": "dft", "known_error": "In our tests on 21 metals, its reflectance near 633 nm missed the measured one by 4 percentage points in the median, but by 19 to 28 in copper, TiN and AuAl₂, and in an earlier test by 38 in VN."}, "notes": ["The spectrum is that of independent particles, without local fields or spin–orbit coupling. The free electrons' damping isn't calculated, but taken as 0.1 eV. The transitions between bands are smeared by 0.1 eV, and their lifetimes, which would smooth peaks and dips, are left out.", "A reflectance is a flat surface's at normal incidence, and the colour is that of its mirror reflection in daylight. They and ε are means over polarisations. The film is free-standing and has that mean ε, and the sunlight is AM1.5G. The sphere is far smaller than the wavelength, and a value for a range is a mean over photon energy. The dip is the lowest clear local minimum from 390 to 750 nm, and its place is only rough.", "The lowest plasmon is taken as the first energy at which ε₁ rises through zero with an ε₂ under 2, or under 5 if that zero is sharp. The strongest peak of energy loss can lie far higher. Over 8 eV ε₁ often grazes zero, so the plasmon can be many eV wide, and another zero could have counted. Its energy hasn't been tested against measurement."], "values": {"unscreened_plasma_energy_of_free_electrons_eV": 4.69, "least_unscreened_plasma_energy_over_polarisations_eV": 4.51, "polarisation_of_plasmon_and_onset": "none, as they are those of the mean ε", "lowest_plasmon_eV": 14.65, "interband_onset_eV": null, "reflectance_percent": {"450 nm": 70, "550 nm": 69, "633 nm": 71, "650 nm": 72}, "permittivity_at_633_nm": {"ε1": -16, "ε2": 36}, "dip_in_reflectance": {"wavelength_nm": 530, "reflectance_percent": 69}, "interband_ε2": {"0.5 eV": 143, "0.75 eV": 90, "1 eV": 66, "1.25 eV": 51, "1.5 eV": 52, "2 eV": 35, "3 eV": 23, "5 eV": 5.3}, "plasmonic_quality_−ε1/ε2_at_633_nm": 0.44, "colour_CIELAB": {"L*": 87, "a*": 1, "b*": 0, "C*": 1}, "sunlight_absorbed_by_an_opaque_piece_percent": 27, "daylight_through_a_10_nm_film_percent": 11, "width_of_hyperbolic_range_eV": 0.0, "absorption_of_a_small_sphere_in_water_um2_per_um3": {"400 to 700 nm": 7.9, "700 to 1350 nm": 2.6}, "mean_interband_ε2_from_800_to_2500_nm": 74}, "structure": {"cell": {"a": 8.906, "c": 14.654}, "sites": [["Mo", "3a", 0, 0, 0], ["Ga", "18f", 0.0178, 0.1831, 0.8436], ["Ga", "18f", 0.1056, 0.541, 0.0891], ["Al", "18f", 0.0202, 0.4848, 0.346]], "relaxed_in": "r²SCAN", "starting_structure": "a calculated one from the Alexandria database"}, "ground_state": {"method": "r²SCAN", "program": "dft", "energy_above_hull_meV_per_atom": 118, "magnetic_order": "none"}, "notes_on_the_results": {"notes": ["The free electrons' plasma energy is 4.69 eV (4.8 across c and 4.5 along c). With the transitions between bands, the lowest plasmon lies at 14.65 eV, where the mean ε₁ rises through zero and ε₂, with the free electrons' part, is 0.15.", "The mean ε₂ of the transitions between bands is already over 1 at 0.3 eV, the lowest energy that is looked at, so no onset is given. A clear window, in which it stays under 1 just above the plasmon, is looked for only where the plasmon lies under 5 eV.", "At 633 nm, depending on the polarisation, it reflects 74% across c and 66% along c, a contrast of 7 points by the unrounded values.", "The absorption of a small sphere of it in water has no strong, clear peak between 0.5 and 5 eV, but rises to 46 μm² per μm³ by 5 eV. The sphere's plasmon needs ε₁ near −3.5 and a small ε₂.", "From 1.24 eV to 1.61 eV, ε₁ is negative for one polarisation and positive for another. But to count as hyperbolic it has to be larger in size than ε₂ in both, and no such range is 0.05 eV wide. Within that stretch it comes nearest at 1.40 eV, where ε is −16 + 56i across c and 4.3 + 44i along c."]}, "run_times": {"this_property": ["r²SCAN single point with independent-particle optics (19 atoms, 175 k-points, 202 bands, k·p interpolation between the k-points): 64 s on 16 vCPUs (Intel Xeon)."]}}